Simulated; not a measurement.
{"material": "amorphous Ta₅₄Zr₄₆ oxide", "family": "optical oxide films and glasses", "design": {"base": "Ta", "second": "Zr", "second_percent": 46, "third": null, "third_percent": 0, "fourth": null, "fourth_percent": 0}, "nominal_atomic_percent": {"O": 69.42, "Ta": 16.51, "Zr": 14.07}, "method": "One cell of this glass, which learned potentials quenched from the melt and DFT then relaxed. One cell's values scatter about the glass's. Springs kept the hot anions from pairing. So fast a quench leaves more disorder than a real glass has, and the composition may really crystallise or unmix. VASP then calculated the cells in r²SCAN+rVV10 at one k-point, without spin. A learned potential proposes how the ions follow a strain or a field, and directions in which it slides are pinned. That can leave one cell's modulus a fifth too high. The moduli are Voigt's averages, an upper bound. Neighbours are counted within 1.32 times the cation's usual distance to its three nearest anions, and their means are over the cations. The mean bond length averages each kind of bond's median. The formation energy is from the elements' crystals and molecules, with no correction. The electrons' responses are plain r²SCAN's. The spectrum is of independent electrons on a finer mesh, with the empty bands raised by HSE06's shift. Tauc's line is fitted where α is 30,000 to 200,000 per cm, and no gap is given where it ends well below the cells' lowest transitions. The index is at 633 nm, from ε∞ in a finite field, with that spectrum's dispersion.", "check_against_measurements": {"summary": "Against measurements on dense films and bulk glasses of oxides and oxynitrides, this method's mean error, and its root-mean-square error in a change, were: density 1% low and 5% (45 cases); Young's modulus 18% low and 21% (29 cases); index 1% high and 3% (34 cases); dielectric constant κ 3% low and 37% (76 cases); Tauc gap 13% low and 23% (31 cases, and 1 with no value). Over amorphous materials of all sorts, they were 1% high and 2% for 50 bond lengths, and 1% high and 13% for 53 coordination numbers. No formation energy or thermal conductivity was compared.", "properties": {"density": {"bar": "met", "least_change_taken_as_resolved": "12%"}, "Young's modulus": {"bar": "missed, with an error in a change of 21% (23% among films), against a bar of 11% and 64% for predicting no change", "least_change_taken_as_resolved": "26%"}, "refractive index": {"bar": "missed, with an error in a change of 4.1% among films, against a bar of 3.5% and 19% for predicting no change", "least_change_taken_as_resolved": "7%"}, "dielectric constant κ": {"bar": "missed, with an error in a change of 37% (45% among films), against a bar of 15% and 90% for predicting no change", "least_change_taken_as_resolved": "57%"}, "Tauc gap": {"bar": "missed, with an error in a change of 23%, against a bar of 9% and 39% for predicting no change", "least_change_taken_as_resolved": "26%"}, "mean bond length": {"bar": "missed, with an error in a change of 2.7% among films, against a bar of 2% and 22% for predicting no change", "least_change_taken_as_resolved": "4%"}, "mean coordination number": {"bar": "missed, with an error in a change of 13% (15% among films), against a bar of 10% and 69% for predicting no change", "least_change_taken_as_resolved": "17%"}}}, "known_limit": "In the comparison with measurements, five of nine films with much La or Zr had a calculated κ of 1.6 to 1.8 times the measured one, though two of LaLuO₃ had a third too little. So a rise in κ that comes from adding either may not be real.", "atoms_in_the_cell": {"O": 68, "Ta": 16, "Zr": 14}, "density_g_per_cm3": 7.116, "youngs_modulus_gpa": 114.615, "mean_coordination": 6.367, "mean_bond_length_angstrom": 2.06, "formation_energy_ev_per_atom": -3.31, "static_dielectric_constant": 20.011, "refractive_index": 2.196, "tauc_gap_ev": 4.766, "bulk_modulus_gpa": 113.434, "shear_modulus_gpa": 43.037, "electronic_dielectric_constant": 4.635, "hse06_gap_between_levels_at_gamma_ev": 4.655, "failures": [], "structure_from_the_learned_potential": {"cubic_cell_side_angstrom": 10.784, "positions_angstrom": {"O": [[1.821, 1.818, 1.546], [8.842, 0.952, 9.18], [6.195, 7.515, 2.662], [1.506, 4.496, 2.083], [8.679, 8.583, 9.228], [2.6, 10.281, 0.213], [3.776, 3.612, 2.539], [9.802, 8.594, 6.738], [1.011, 0.118, 7.853], [2.694, 6.05, 10.107], [5.997, 9.689, 9.906], [10.242, 4.289, 5.385], [7.274, 4.186, 7.071], [1.354, 1.353, 4.547], [6.846, 5.211, 3.976], [2.097, 6.967, 5.444], [3.87, 3.84, 10.628], [6.415, 1.726, 7.061], [8.208, 6.54, 1.007], [10.106, 4.155, 0.299], [7.174, 0.387, 3.163], [0.398, 10.398, 2.478], [7.606, 9.35, 5.104], [1.489, 8.369, 8.148], [4.624, 9.852, 4.22], [5.706, 1.483, 4.792], [3.331, 0.938, 6.314], [6.43, 7.697, 7.817], [6.821, 4.103, 9.584], [9.668, 1.325, 1.369], [3.741, 6.199, 3.339], [3.443, 9.278, 6.442], [10.49, 6.899, 4.793], [2.483, 9.155, 3.331], [7.478, 10.179, 7.501], [3.258, 7.577, 1.174], [8.34, 2.7, 4.825], [3.629, 8.728, 9.088], [5.416, 5.342, 1.186], [3.149, 5.684, 7.292], [1.94, 4.381, 4.543], [4.338, 3.862, 5.435], [3.777, 0.602, 8.889], [0.159, 6.05, 7.536], [3.443, 1.161, 3.535], [7.368, 3.707, 1.639], [4.228, 3.161, 7.993], [9.497, 0.547, 4.384], [6.362, 1.582, 9.983], [8.598, 5.956, 9.146], [5.094, 1.558, 1.385], [0.051, 3.051, 3.342], [1.473, 3.946, 8.938], [4.843, 6.844, 5.701], [0.689, 2.467, 6.774], [9.551, 3.325, 8.56], [4.936, 9.88, 1.705], [9.258, 1.368, 6.739], [8.324, 9.889, 0.584], [9.51, 8.542, 2.436], [5.154, 5.833, 8.739], [9.303, 5.074, 3.063], [0.337, 9.279, 0.108], [0.203, 6.834, 10.386], [1.055, 9.502, 5.313], [7.994, 6.475, 6.468], [0.966, 6.79, 2.625], [0.527, 1.387, 10.005]], "Ta": [[0.947, 0.335, 0.749], [3.475, 5.632, 5.173], [3.208, 4.55, 8.91], [6.928, 5.87, 2.204], [7.759, 10.163, 9.536], [0.325, 5.288, 3.692], [2.723, 10.167, 7.956], [10.41, 2.227, 5.189], [7.052, 5.74, 8.197], [2.639, 10.46, 4.792], [2.204, 2.792, 3.111], [5.256, 0.521, 3.057], [0.624, 7.523, 6.629], [10.596, 1.642, 8.247], [7.957, 8.49, 6.683], [4.677, 2.278, 6.383]], "Zr": [[9.412, 7.966, 0.321], [4.406, 7.4, 7.6], [10.505, 5.056, 9.351], [5.793, 3.306, 0.42], [0.484, 8.48, 3.514], [7.625, 0.727, 5.427], [7.569, 2.553, 8.535], [9.029, 10.555, 2.485], [8.25, 4.723, 5.249], [3.237, 5.357, 1.371], [4.316, 8.219, 2.814], [1.991, 8.05, 10.359], [4.674, 0.138, 10.641], [9.368, 3.296, 1.783]]}}, "structure_relaxed_by_dft": {"cubic_cell_side_angstrom": 10.707, "positions_angstrom": {"O": [[2.176, 1.317, 1.667], [9.017, 1.137, 9.17], [6.021, 7.447, 2.726], [1.666, 4.374, 2.028], [8.399, 8.883, 9.028], [2.408, 9.872, 0.362], [3.945, 3.511, 2.013], [9.759, 8.37, 7.001], [1.084, 0.057, 8.002], [2.213, 5.758, 9.912], [5.869, 9.803, 9.867], [10.502, 4.185, 5.369], [7.596, 4.412, 7.092], [1.555, 1.017, 4.399], [7.031, 5.262, 4.026], [1.64, 6.352, 5.062], [3.948, 3.871, 10.253], [6.416, 2.163, 6.871], [8.158, 6.45, 1.16], [10.024, 4.12, 0.376], [7.126, 0.506, 3.011], [0.303, 10.077, 2.49], [7.78, 9.405, 5.333], [1.717, 7.674, 8.004], [4.26, 9.86, 4.14], [5.841, 0.912, 4.98], [3.408, 0.898, 6.32], [6.086, 7.828, 7.759], [6.703, 4.18, 9.436], [9.741, 1.261, 1.44], [3.652, 6.011, 3.161], [3.236, 9.229, 6.495], [10.01, 6.686, 4.838], [2.25, 8.799, 3.396], [7.323, 10.496, 7.53], [3.219, 7.428, 0.981], [8.528, 2.804, 4.741], [3.512, 9.016, 9.016], [5.397, 5.348, 1.041], [3.022, 5.594, 7.005], [2.265, 3.997, 4.457], [4.78, 4.085, 5.27], [3.66, 1.02, 9.188], [10.501, 5.81, 7.567], [4.022, 1.877, 3.895], [7.275, 3.673, 1.681], [4.042, 3.091, 7.55], [9.527, 0.536, 4.407], [6.65, 1.686, 9.901], [8.126, 6.462, 9.319], [5.096, 1.394, 1.312], [0.311, 2.883, 3.268], [1.469, 3.578, 8.736], [4.407, 7.138, 5.446], [0.93, 2.215, 6.634], [9.653, 3.499, 8.572], [4.88, 9.714, 1.828], [9.307, 1.609, 6.81], [8.194, 9.914, 0.579], [9.192, 8.414, 2.425], [4.854, 5.831, 8.559], [9.47, 4.886, 3.109], [0.116, 9.294, 10.62], [0.002, 6.899, 10.309], [0.886, 9.037, 5.394], [7.739, 6.676, 6.49], [0.801, 6.622, 2.526], [0.714, 1.467, 10.076]], "Ta": [[0.782, 0.224, 0.808], [3.507, 5.504, 5.026], [3.221, 4.384, 8.57], [6.817, 5.836, 2.239], [7.575, 10.566, 9.572], [0.593, 5.082, 3.703], [2.89, 10.586, 7.938], [10.476, 2.179, 5.109], [6.84, 5.854, 8.2], [2.418, 10.085, 4.872], [2.464, 2.698, 2.904], [5.258, 0.508, 3.073], [0.47, 7.215, 6.6], [0.041, 1.901, 8.324], [7.867, 8.579, 7.01], [4.757, 2.28, 5.906]], "Zr": [[9.029, 7.93, 0.091], [4.059, 7.508, 7.454], [0.092, 5.019, 9.473], [5.726, 3.238, 0.429], [0.199, 8.175, 3.508], [7.781, 0.782, 5.606], [7.704, 2.75, 8.382], [8.909, 10.405, 2.52], [8.539, 5.016, 5.271], [3.263, 5.307, 1.083], [4.107, 8.065, 2.824], [1.8, 8.018, 10.164], [4.33, 10.581, 0.025], [9.278, 3.251, 1.889]]}}, "run_times": ["melt and quench on the learned potential PET-MAD-S 1.6, 6 runs (98 to 102 atoms): 4,471 to 7,698 s each on 4 vCPUs (AMD EPYC, Intel Xeon).", "r²SCAN+rVV10 relaxation in VASP, 6 runs (98 to 102 atoms): 321 to 2,901 s each on 16 vCPUs (AMD EPYC, Intel Xeon).", "r²SCAN response to a field in VASP, 4 runs (98 atoms): 997 to 3,626 s each on 16 vCPUs (AMD EPYC, Intel Xeon).", "r²SCAN+rVV10 force constants in VASP, 4 runs (98 atoms): 465 to 738 s each on 16 vCPUs (AMD EPYC, Intel Xeon).", "r²SCAN+rVV10 elastic constants in VASP, 6 runs (98 to 102 atoms): 708 to 1,314 s each on 16 vCPUs (AMD EPYC, Intel Xeon).", "HSE06 levels in VASP, 4 runs (98 atoms): 183 to 275 s each on 16 vCPUs (AMD EPYC, Intel Xeon).", "r²SCAN optical spectrum in VASP, 4 runs (98 atoms): 472 to 1,232 s each on 16 vCPUs (AMD EPYC, Intel Xeon)."]}